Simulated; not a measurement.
{"formula": "Ir2In3", "space_group": "Immm", "property": "optical response and colour of a metal", "method": {"name": "r²SCAN", "program": "dft", "known_error": "In our tests on 21 metals, its reflectance near 633 nm missed the measured one by 4 percentage points in the median, but by 19 to 28 in copper, TiN and AuAl₂, and in an earlier test by 38 in VN."}, "notes": ["The spectrum is that of independent particles, without local fields or spin–orbit coupling. The free electrons' damping isn't calculated, but taken as 0.1 eV. The transitions between bands are smeared by 0.1 eV, and their lifetimes, which would smooth peaks and dips, are left out.", "A reflectance is a flat surface's at normal incidence, and the colour is that of its mirror reflection in daylight. They and ε are means over polarisations. The film is free-standing and has that mean ε, and the sunlight is AM1.5G. The sphere is far smaller than the wavelength, and a value for a range is a mean over photon energy. The dip is the lowest clear local minimum from 390 to 750 nm, and its place is only rough.", "The lowest plasmon is taken as the first energy at which ε₁ rises through zero with an ε₂ under 2, or under 5 if that zero is sharp. The strongest peak of energy loss can lie far higher. Over 8 eV ε₁ often grazes zero, so the plasmon can be many eV wide, and another zero could have counted. Its energy hasn't been tested against measurement."], "caution": "The crystal's structure or ground state is in some doubt; see the notes after the results.", "structure": {"cell": {"a": 4.242, "b": 5.773, "c": 7.791}, "sites": [["Ir", "4g", 0, 0.2756, 0], ["In", "2b", 0, 0.5, 0.5], ["In", "4i", 0, 0, 0.3006]], "relaxed_in": "r²SCAN", "starting_structure": "a calculated one from the Alexandria database"}, "values": {"unscreened_plasma_energy_of_free_electrons_eV": 5.01, "least_unscreened_plasma_energy_over_polarisations_eV": 4.36, "polarisation_of_plasmon_and_onset": "along a", "lowest_plasmon_eV": 13.53, "interband_onset_eV": null, "reflectance_percent": {"450 nm": 34, "550 nm": 41, "633 nm": 49, "650 nm": 51}, "permittivity_at_633_nm": {"ε1": -3.5, "ε2": 11}, "dip_in_reflectance": {"wavelength_nm": 450, "reflectance_percent": 34}, "interband_ε2": {"0.5 eV": 32, "0.75 eV": 60, "1 eV": 29, "1.25 eV": 20, "1.5 eV": 17, "2 eV": 9.8, "3 eV": 8.2, "5 eV": 15}, "plasmonic_quality_−ε1/ε2_at_633_nm": 0.34, "colour_CIELAB": {"L*": 71, "a*": 5, "b*": 9, "C*": 10}, "sunlight_absorbed_by_an_opaque_piece_percent": 44, "daylight_through_a_10_nm_film_percent": 45, "width_of_hyperbolic_range_eV": 0.0, "absorption_of_a_small_sphere_in_water_um2_per_um3": {"400 to 700 nm": 19, "700 to 1350 nm": 7.2}, "mean_interband_ε2_from_800_to_2500_nm": 32}, "ground_state": {"method": "r²SCAN", "program": "dft", "energy_above_hull_meV_per_atom": 43, "magnetic_order": "none"}, "notes_on_the_results": {"notes": ["The free electrons' plasma energy is 5.01 eV (5.6 along a, 4.4 along b and 5.0 along c). The plasmon is given for light polarised along a, where the crystal conducts best. That polarisation's ε₁ first rises through zero at 2.52 eV, but with an ε₂ of 8.4 that is too damped to count as a plasmon. The lowest zero that is sharp, or has little loss, is the plasmon at 13.53 eV.", "Up to 8 eV, the mean ε₂ of the transitions between bands has local peaks of 61 at 0.8 eV and 19 at 4.4 eV. For light polarised along a, the ε₂ of the transitions between bands is already over 1 at 0.3 eV, the lowest energy that is looked at, so no onset is given. A clear window, in which it stays under 1 just above the plasmon, is looked for only where the plasmon lies under 5 eV.", "At 633 nm, by axis, ε is −9.7 + 11i along a, 1.3 + 6.3i along b and −2.2 + 14i along c. Depending on the polarisation, it reflects 66% along a, 31% along b and 51% along c, a contrast of 35 points.", "Between 0.5 and 5 eV, a small sphere of it in water absorbs with its most prominent peak at 2.36 eV, where its cross-section for each volume is 22 μm² per μm³ and ε is −2.2 + 7.9i for the polarisation that absorbs most. By 5 eV that cross-section has risen further, to 36. The sphere's plasmon needs ε₁ near −3.5 and a small ε₂.", "From 1.87 eV to 2.51 eV, ε₁ is negative for one polarisation and positive for another, and that is the widest of several such stretches. But to count as hyperbolic it has to be larger in size than ε₂ in both, and no such range is 0.05 eV wide. Within that stretch it comes nearest at 2.14 eV, where ε is −6.2 + 9.1i along a, 3.7 + 5.4i along b and −1.3 + 12i along c.", "The remaining notes are on the crystal's structure and ground state.", "Another structure of this formula, one from Alexandria in space group P-3m1, lies 18 meV per atom below the crystal."]}, "run_times": {"this_property": ["r²SCAN single point with independent-particle optics (5 atoms, 600 k-points, 77 bands, k·p interpolation between the k-points): 63 s on 4 vCPUs (Intel Xeon)."]}}